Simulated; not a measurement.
{"formula": "Tl3Ca2CeSe6", "space_group": "C2/m", "property": "electric field gradients and quadrupole couplings", "method": {"name": "r²SCAN+rVV10", "program": "dft", "known_error": "In our tests on 74 crystals, 83 quadrupole couplings of various elements lay typically 10% from the measured ones, and within 25% four times in five, though small ones can be far off."}, "notes": ["The gradients are for atoms at rest. Vzz is the tensor's principal value of largest size. A coupling is the size of eQVzz/h, for the isotope's tabulated quadrupole moment Q (Stone, IAEA, INDC(NDS)-0833, 2021). A site's number counts its element's sites in the structure's order.", "Spin–orbit coupling is left out, which can move the gradients at and beside Tl and Ce. In our tests it moved some heavy elements' by next to nothing, and Bi's in Bi₂Se₃ by over half.", "At Tl1, Tl2, Se1 and Se2, a coarser mesh of k-points may change the gradient by up to a quarter, or by 0.04 × 10²¹ V/m² where it is small.", "We haven't compared a gradient at Tl1 and Tl2 with measurement, so the known error doesn't cover it.", "The remaining notes are on the crystal's structure and ground state.", "r²SCAN leaves the 4f electron of trivalent Ce at the Fermi level, which can make an insulator a metal. A partly filled 4f shell has several states in r²SCAN, and a calculation can end in one that is up to 0.1 eV per atom above the lowest."], "caution": "Some of these results are doubtful; see the notes after them.", "structure": {"cell": {"a": 7.327, "b": 12.692, "c": 7.76, "beta": 108.38}, "sites": [["Tl", "2a", 0, 0, 0], ["Tl", "4g", 0, 0.3303, 0], ["Ca", "4h", 0, 0.1656, 0.5], ["Ce", "2d", 0, 0.5, 0.5], ["Se", "4i", 0.2519, 0, 0.7207], ["Se", "8j", 0.2333, 0.3386, 0.7158]], "relaxed_in": "r²SCAN+rVV10", "starting_structure": "a calculated one from the Alexandria database"}, "values": {"sites": {"Tl1": {"Vzz_1e21_V_per_m2": -6.07, "asymmetry": 0.85}, "Tl2": {"Vzz_1e21_V_per_m2": -4.88, "asymmetry": 0.12}, "Ca": {"Vzz_1e21_V_per_m2": 0.63, "asymmetry": 0.24, "Vzz_axis": "at 61° to its shortest bond (to Se)", "isotope": "43Ca", "quadrupole_coupling_size_MHz": 0.617, "highest_NQR_line_MHz": 0.131}, "Ce": {"Vzz_1e21_V_per_m2": null}, "Se1": {"Vzz_1e21_V_per_m2": 6.92, "asymmetry": 0.34}, "Se2": {"Vzz_1e21_V_per_m2": 9.0, "asymmetry": 0.21}}}, "ground_state": {"method": "r²SCAN+rVV10", "program": "dft", "energy_above_hull_meV_per_atom": 62, "magnetic_order": "none"}, "notes_on_the_results": {"notes": ["In 10²¹ V/m², Vzz comes out as +1.38 (asymmetry 0.52) at Ce. That isn't given as a value, since the f shell may be partly filled, and this calculation can't be relied on for which of its orbitals are filled.", "Where the asymmetry is near 1, Vzz's sign and axis say little.", "The remaining notes are on the crystal's structure and ground state.", "The ground state's Fermi level lies about 0.5 eV below a gap of about 0.3 eV, with 1 hole between them for every 12 atoms."]}, "run_times": {"this_property": ["r²SCAN+rVV10 single point with electric field gradients, 2 runs (12 atoms): 53 s (294 k-points) and 76 s (525 k-points) on 16 vCPUs (Intel Xeon)."]}}